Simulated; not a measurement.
{"formula": "La2Cu3Sn", "space_group": "Fmmm", "property": "relaxed structure and formation energy", "method": {"name": "r²SCAN", "program": "dft", "known_error": "On alloys and other crystals with few anions or none in our tests, it missed measured formation enthalpies by 0.05 eV per atom and volumes by 1.5% on average. Its competing phases and elements may have used any of our builds. Put on one zero, their energies agreed within 0.13 meV per atom in nine of ten, but about one magnetic run in fifty ended in another state."}, "notes": ["A learned potential took the relaxation's first steps, and DFT finished it. No distortion of lower symmetry was looked for, except any that an order of spins or orbitals brings, so the crystal may be unstable against one.", "The values with spin–orbit coupling rest on a further run, with no atom moved. All the others leave it out.", "The hull is built from a list of measured and predicted phases of these elements, in the same method. Most of those were relaxed by a learned potential and then loosely by DFT, which in a few left the potential's cell as it was.", "In our tests the cohesive energies of 22 transition metals missed by 0.4 eV per atom on average, and a compound carries its elements' errors in proportion.", "The states at the Fermi level are averaged over about 0.1 eV.", "A label such as La1 counts that element's sites, in the structure's order.", "The formation energy is relative to double hcp La, fcc Cu and grey Sn.", "Our list of phases has no other structure of this formula, so none was compared.", "r²SCAN puts grey tin, the reference for Sn, about 0.1 eV per atom too far below white tin, the metal (against the real difference in Mehl et al., arXiv:2010.07168). So a metal's formation energy can be about 0.1 eV too high for each Sn atom, as our fit to measured intermetallics also finds, with a wide scatter. That changes its energy above the hull only where elemental Sn is a competing phase."], "structure": {"cell": {"a": 8.144, "b": 8.986, "c": 15.278}, "sites": [["La", "8f", 0.25, 0.25, 0.25], ["La", "8g", 0.2298, 0, 0], ["Cu", "8i", 0, 0, 0.1629], ["Cu", "16m", 0, 0.2575, 0.4186], ["Sn", "8i", 0, 0, 0.3369]], "relaxed_in": "r²SCAN", "before_relaxation": {"source": "a guess, made by putting other elements into a known structure and scaling its cell", "space_group": "Fmmm", "cell": {"a": 8.155, "b": 8.776, "c": 15.123}, "sites": [["La", "8f", 0.25, 0.25, 0.25], ["La", "8g", 0.2386, 0, 0], ["Cu", "8i", 0, 0, 0.1711], ["Cu", "16m", 0, 0.2433, 0.415], ["Sn", "8i", 0, 0, 0.3353]]}}, "values": {"formation_energy_eV_per_atom": -0.361, "energy_above_hull_meV_per_atom": 88, "cohesive_energy_eV_per_atom": 4.16, "band_gap_eV": 0.0, "states_at_fermi_level_per_eV_per_atom": 0.69, "unenhanced_sommerfeld_coefficient_mJ_per_K2_per_mol_of_atoms": 1.61, "density_g_per_cm3": 6.98, "volume_Å3_per_atom": 23.3, "magnetic_order": "none", "formation_energy_with_spin_orbit_eV_per_atom": -0.364, "band_gap_with_spin_orbit_eV": 0.0, "states_at_fermi_level_with_spin_orbit_per_eV_per_atom": 0.68, "dimensions_of_bonding": 3, "is_polar": false, "nearest_neighbours_Å": {"Cu–Cu": 2.49, "Cu–Sn": 2.63, "La–Cu": 3.11}, "neighbours": {"La1": "8 Cu (4 at 3.28 and 4 at 3.31 Å) and 4 Sn at 3.31 Å", "La2": "10 Cu (2 at 3.11, 4 at 3.13 and 4 at 3.43 Å), 2 Sn at 3.32 Å and 1 La at 3.74 Å", "Cu1": "2 Cu at 2.51 Å, 1 Sn at 2.66 Å and 6 La (2 at 3.11 and 4 at 3.31 Å)", "Cu2": "2 Cu at 2.49 and 2.51 Å, 1 Sn at 2.63 Å and 6 La (2 at 3.13, 2 at 3.28 and 2 at 3.43 Å)", "Sn": "3 Cu (2 at 2.63 and 1 at 2.66 Å) and 6 La (4 at 3.31 and 2 at 3.32 Å)"}, "lowest_mixture_of_other_formulas": [{"formula": "LaCu5", "space_group": "P6/mmm", "share_of_atoms": 0.556, "formation_energy_eV_per_atom": -0.137, "structure_is_from": "the Materials Project"}, {"formula": "La4Sn3", "space_group": "I-43d", "share_of_atoms": 0.389, "formation_energy_eV_per_atom": -0.931, "structure_is_by_analogy": true}, {"formula": "LaCu2", "space_group": "P6/mmm", "share_of_atoms": 0.056, "formation_energy_eV_per_atom": -0.195, "structure_is_from": "the Materials Project"}], "energy_above_that_mixture_meV_per_atom": 88}, "notes_on_the_results": {"notes": ["No lower state came from starting with parallel or opposed spins."]}, "run_times": {"relaxation_and_ground_state": ["The learned potential PET-MAD, first guess at the structure, which DFT may not use (12 atoms): 16 s on 4 vCPUs (AMD EPYC).", "r²SCAN single point, 7 runs (12 atoms): from 15 s (32 k-points, spin-polarised) to 48 s (128 k-points, spin-polarised, light settings) on 4 vCPUs (Intel Xeon), summing to 3.7 min.", "r²SCAN single point, 5 runs: from 22 s (12 atoms, 128 k-points, spin-polarised, light settings) to 40 s (24 atoms, 72 k-points, spin-polarised, light settings) on 16 vCPUs (Intel Xeon), summing to 2.6 min.", "r²SCAN relaxation (12 atoms, 147 k-points, 5 steps): 15 s on 16 vCPUs (Intel Xeon).", "r²SCAN single point with band energies (12 atoms, 189 k-points, bands at 137 k-points): 31 s on 16 vCPUs (Intel Xeon).", "r²SCAN single point with density of states (12 atoms, 75 k-points, 600-point k-mesh for the density of states): 15 s on 16 vCPUs (Intel Xeon).", "r²SCAN+SOC single point with density of states (12 atoms, 75 k-points, 600-point k-mesh for the density of states): 1.7 min on 16 vCPUs (Intel Xeon).", "Together these used 1.7 vCPU-hours."]}}